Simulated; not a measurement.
{"formula": "MgSiO3", "space_group": "Pnma", "property": "point defect", "of": {"defect": "Al on Mg's site"}, "method": {"name": "r²SCAN supercell at one k-point, searched from several starting structures in PBEsol, corrected for its size, and set against HSE06's band edges", "program": "VASP 6.6.1, with our DFT code for the band edges and the permittivity, and pydefect 0.10.1 for the correction"}, "notes": ["Charges from +1 to −1 were calculated, in a supercell of 80 atoms whose images lie 9.5 Å apart. There, at one mean-value k-point, away from Γ, VASP relaxed eleven defect structures with PBEsol, and then, with r²SCAN, the best at each charge that the defect held. A relaxation stops, often at its first step in the second functional, once it is predicted to gain under 4 meV more in the first or 8 meV in the second, and that gain is counted. One that runs out of steps may have up to 50 meV left. The size correction (after Kumagai and Oba) uses a static permittivity of 13 to 24 by axis.", "The remaining notes are on the crystal's structure and ground state.", "The measured crystal that matches it was made under high pressure, and may be only metastable at normal pressure.", "A real form can lie above another if it is made at high pressure or temperature. DFT can also misrank two forms, as r²SCAN puts rutile above anatase, and hcp Co above bcc.", "The gap in r²SCAN is typically 20 to 30% too narrow, by our tests."], "caution": "Some of these results are doubtful; see the notes after them.", "structure": {"cell": {"a": 4.933, "b": 6.899, "c": 4.774}, "sites": [["Mg", "4c", 0.0576, 0.25, 0.4849], ["Si", "4a", 0, 0, 0], ["O", "4c", 0.466, 0.25, 0.6034], ["O", "8d", 0.2015, 0.5534, 0.6965]], "relaxed_in": "r²SCAN", "starting_structure": "a measured one from the Crystallography Open Database"}, "values": {"host_band_gap_eV": 7.93, "stable_charges": [1, 0], "further_charges_may_be_stable": true, "transition_levels": [{"charges": "+1/0", "above_valence_band_eV": null, "below_conduction_band_eV": null}], "formation_energy_with_fermi_level_at_valence_band_top_eV": {"+1": -3.3, "0": null, "-1": 12.4}, "formation_energy_with_fermi_level_in_mid_gap_eV": 0.66, "growth_for_these_energies": {"favours_the_defect": "most", "chemical_potentials_from_elements_at_0_K_eV": {"Al": -1.52, "Mg": -1.71}, "in_equilibrium_with": ["the phases into which the crystal would decompose, in its place", "elemental Si", "solid SiO₂ from the Materials Project", "solid Mg₂SiO₄ from the Materials Project", "solid Mg₂Al₄Si₅O₁₈ from the Materials Project"]}, "unpaired_electrons": {"+1": 0, "0": 1}}, "ground_state": {"method": "r²SCAN", "program": "our DFT code", "energy_above_hull_meV_per_atom": 201, "magnetic_order": "none"}, "notes_on_the_results": {"notes": ["Aligned by the mean electrostatic potential, HSE06's valence-band top lies 0.93 eV below r²SCAN's, and its conduction-band bottom 0.14 eV above r²SCAN's, whose gap is 6.87 eV with the supercell's settings. Unless it is said below, a deep level stays put while those edges move, so its depth changes by that edge's shift.", "It isn't known whether the defect can turn negative.", "At a charge of +1, it has 8 O at 1.91 to 2.45 Å, where Mg had 8 O at 2.02 to 2.43 Å. At a charge of 0 the defect has the localised electron. 42% of its orbital is on one Si, with 33% in all on three O nearby. The Si's 6 bonds to O, of 1.78 to 1.84 Å, change by between −0.10 and +0.49 Å. The Si moves 0.36 Å relative to those neighbours. Farther out, one Al at 2.79 Å moves most, by 0.67 Å.", "These energies put the crystal 194 meV per atom above its competing phases of other formulas, so it is taken as level with them, which narrows the chemical potentials' range or fixes them.", "The following capture's numbers are only for information, and aren't settled, since the energy of one of its two charges isn't. At a charge of 0 the defect can capture a hole from the valence-band top, which frees 6.84 eV. The atoms then move, by 4.8 amu^½ Å in mass-weighted distance, and give 3.04 eV to phonons, so the emission peaks at 3.81 eV. Of that relaxation, 0.49 eV is the correction for the cell's size, mostly for the ions' polarisation beyond it. The motion and its forces are only those within the cell. By the forces that set off that motion, the phonons' mean energy is 66 meV, and so the Huang–Rhys factor is 46. That makes the band 1.05 eV wide at half its height in the cold, and 1.14 eV at 300 K. The two states' parabolas cross 1.2 eV up, which is the classical barrier to capture without light. Any error in HSE06's gap passes into these energies.", "At a charge of 0 the electron is loosely trapped. In our tests such ones came out up to 1.1 eV deeper than in HSE06, so that charge's energy and levels aren't settled.", "These numbers aren't settled, and are only for information. With the Fermi level at the valence-band top, the formation energy came out at 3.54 eV at a charge of 0. A localised carrier's energy is from an orbital of the distorted cell without it, and moves with its band edge from r²SCAN to HSE06. Counted from the valence-band top, the runs put the level (+1/0) at 6.84 eV.", "O₂ is taken as no richer than at 1000 K and 1 bar, and all else is at 0 K. With the Fermi level less than 3.30 eV above the valence-band top its energy is below zero, so it would form until it had pushed the Fermi level back. No growth is in equilibrium with so unstable a crystal. Its own atoms' chemical potentials are on average 0.19 eV higher than those that are used, and one element's may be many times that, which would shift the formation energies, but not the levels.", "Only the nearest neighbours are listed, so longer bonds may be left out. HSE06 often makes so wide a gap too narrow, by a few tenths of an eV or, in the widest, by over 2 eV, so levels may lie further from one edge or both than is given, and one just inside the true gap may be missed. The edges' error also passes into the formation energies of charged states, and of those with a shallow or localised carrier.", "The remaining notes are on the crystal's structure and ground state.", "The crystal lies 201 meV per atom above another structure of this formula, a measured one (COD 1548551) in space group P2_1/c."], "on_the_method": {"known_error": "Twenty donors' levels were 0.15 eV from measured ones on average, but the seven deeper than 0.1 eV were 0.4 off and the worst 1.4; formation energies were 0.5 eV off for Schottky and Frenkel pairs, nearly all in halides, and a like calculation of neutral oxygen vacancies was 0.8 eV off."}}, "run_times": {"this_property": ["Our DFT code, r²SCAN single point (20 atoms, 72 k-points): 11 s on 4 vCPUs (Intel Xeon).", "Our DFT code, HSE06 single point with band energies (20 atoms, 32 k-points, bands at 1 k-point): 34 s on 16 vCPUs (Intel Xeon).", "Our DFT code, r²SCAN single point with band energies (20 atoms, 108 k-points, bands at 4 k-points): 12 s on 4 vCPUs (Intel Xeon).", "Our DFT code, r²SCAN DFPT Γ-point phonons, permittivity and Born charges with their ground state (20 atoms, 72 k-points, further k-points of its own for the field's response): 28 s on 16 vCPUs (AMD EPYC).", "pydefect, finite-size charge corrections, 18 runs: 2 to 3 s each on 4 vCPUs, summing to 37 s.", "Its runs, timed or not, include those on the perfect crystal, and any on an element, but not those behind its hull of competing phases."]}}